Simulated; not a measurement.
{"formula": "BaAgGa2Ge", "space_group": "Imm2", "property": "electric field gradients and quadrupole couplings", "method": {"name": "r²SCAN", "program": "dft", "known_error": "In our tests on 74 crystals, 83 quadrupole couplings of various elements lay typically 10% from the measured ones, and within 25% four times in five, though small ones can be far off."}, "notes": ["The gradients are for atoms at rest. Vzz is the tensor's principal value of largest size. A coupling is the size of eQVzz/h, for the isotope's tabulated quadrupole moment Q (Stone, IAEA, INDC(NDS)-0833, 2021). A site's number counts its element's sites in the structure's order."], "caution": "Some of these results are doubtful; see the notes after them.", "values": {"sites": {"Ba": {"Vzz_1e21_V_per_m2": 3.53, "asymmetry": 0.19, "isotope": "137Ba", "quadrupole_coupling_size_MHz": 20.1, "highest_NQR_line_MHz": 10.1}, "Ag": {"Vzz_1e21_V_per_m2": -5.23, "asymmetry": 0.77}, "Ga1": {"Vzz_1e21_V_per_m2": -2.2, "asymmetry": 0.18, "Vzz_axis": "along a", "isotope": "69Ga", "quadrupole_coupling_size_MHz": 9.09, "highest_NQR_line_MHz": 4.57}, "Ga2": {"Vzz_1e21_V_per_m2": -4.97, "asymmetry": 0.18, "Vzz_axis": "along c", "isotope": "69Ga", "quadrupole_coupling_size_MHz": 20.6, "highest_NQR_line_MHz": 10.3}, "Ge": {"Vzz_1e21_V_per_m2": -5.53, "asymmetry": 0.33, "isotope": "73Ge", "quadrupole_coupling_size_MHz": 26.2, "highest_NQR_line_MHz": 4.33}}}, "structure": {"cell": {"a": 4.47, "b": 4.624, "c": 11.001}, "sites": [["Ba", "2a", 0, 0, 0], ["Ag", "2b", 0, 0.5, 0.251], ["Ga", "2a", 0, 0, 0.6205], ["Ga", "2b", 0, 0.5, 0.7467], ["Ge", "2a", 0, 0, 0.383]], "relaxed_in": "r²SCAN", "starting_structure": "a calculated one from the Alexandria database"}, "ground_state": {"method": "r²SCAN", "program": "dft", "energy_above_hull_meV_per_atom": 28, "magnetic_order": "none"}, "notes_on_the_results": {"notes": ["By Löwdin's projections, Ga1's p orbital along the axis of Vzz holds 0.84 electrons, and the two across it 0.70 each on average; Ga2's p orbital along the axis of Vzz holds 0.72 electrons, and the two across it 0.67 each on average. These counts move charge from anions to cations, so they compare only between sites with like neighbours, and to about 0.03 electron. In our tests an imbalance of under 0.2 electron followed the gradient poorly.", "At Ba, Ag and Ge, a coarser mesh of k-points may change the gradient by up to a quarter, or by 0.04 × 10²¹ V/m² where it is small."]}, "run_times": {"this_property": ["r²SCAN single point with electric field gradients (5 atoms, 3,888 k-points): 36 s on 16 vCPUs (AMD EPYC).", "r²SCAN single point with electric field gradients (5 atoms, 1,600 k-points): 42 s on 4 vCPUs (AMD EPYC).", "r²SCAN single point (5 atoms, 864 k-points): 42 s on 4 vCPUs (AMD EPYC).", "Together these used 15 vCPU-minutes."]}}